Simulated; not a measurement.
{"material": "SrSnO₃/BaTiO₃ on La₀.₅Bi₀.₅ScO₃(001)", "family": "junctions of perovskite oxides", "design": {"substrate": "La0.5Bi0.5ScO3", "face": "001", "first": "SrSnO3", "second": "BaTiO3"}, "junction": "SrSnO₃/BaTiO₃ on La₀.₅Bi₀.₅ScO₃(001)", "structure": "perovskite", "substrate": "La₀.₅Bi₀.₅ScO₃", "face": "(001)", "method": {"program": "dft", "version": "0.2.0 for most permittivities and relaxations of superlattices", "settings": "PAW at 520 eV. Each layer is relaxed in r²SCAN as a strained bulk crystal. Its band edges are those of a dielectric-dependent hybrid, which is PBE0 with its share of exact exchange set once to the inverse of the layer's electronic permittivity in r²SCAN. r²SCAN adds the shifts from a finer k-mesh and from spin–orbit coupling. The potentials at the atoms of an r²SCAN superlattice line up the two layers, whose middles are held while the interfaces relax, and the barriers are the mean of its two interfaces'."}, "check_against_measurements": {"summary": "The barrier for holes was compared with five measured junctions (Schafranek et al., 2011; Treske et al., 2015; Baniecki et al., 2017; Kim et al., 2019; Hoffmann et al., 2026), which are too few for a verdict. Two of the five are photoemission values that their authors think 0.3 and 0.4 eV too small, and two more junctions were left out since laboratories disagree. Its mean error was 0.58 eV in a value, more than the measured values' mean size of 0.34 eV, and 0.43 eV in a change between two junctions, which beats predicting no change (0.73 eV) only through one of the five. Two barriers calculated as 1.1 eV were measured as 0.16 and 0.30 eV, and one calculated as −0.54 eV as 0.15 eV. HSE06, which hadn't been chosen beforehand, did better on the same five, with 0.37 eV in a value and 0.16 eV in a change. The barrier for electrons did worse than predicting no change, with a mean error of 1.2 eV on six junctions, whose values were derived from valence offsets and gaps, or from tunnelling fits that their authors call underestimates (Kim et al., 2017 and 2019; Cho et al., 2021). Alloys and the gaps are unchecked.", "properties": {"barrier for holes": {"bar": "missed, with too few cases, an error in a change of 0.43 eV, against a bar of 0.35 and 0.73 for predicting no change, and an error in a value of 0.58 eV, against a bar of 0.17", "least_change_taken_as_resolved": "0.75 eV"}}, "failed": {"barrier for electrons": "an error in a change of 0.83 eV, against a bar of 0.13 and 0.27 for predicting no change"}}, "warnings": "An alloy is one small ordered cell, the interfaces are undoped, and the atoms don't vibrate. Whether a layer could be grown, or would relax its strain, separate or take another structure, is untested. Each bulk layer keeps a centre of inversion, so a ferroelectric is calculated unpolarised. The superlattice's free planes can polarise. In five junctions with a titanate, barring their moves in the plane changed the r²SCAN line-up by up to 0.05 eV. Relaxed in the DFT code's r²SCAN, eleven alloys' lattice constants lay from 0.1% below to 0.8% above the interpolated ones, so an alloy's strains can be out by that much. Two B cations in equal amounts are in rock-salt order, whose gap may be far from a random alloy's. The layers share an AO plane at one interface and a BO₂ plane at the other, and the barriers are the mean of the two. Those planes leave no charge even where the cations' valences differ, so any electron gas is left out.", "definitions": "The barrier for electrons is the second layer's conduction edge less the first's, and that for holes is the first's valence edge less the second's. Of the four methods, the last is the result, and the only one that the check against measurements speaks of. The substrate only sets the lattice in the plane. Strain is positive under tension, against a lattice that in an alloy is interpolated linearly between calculated ones.", "barriers_from_the_first_layer_into_the_second_eV": {"r²SCAN": {"electrons": -0.199, "holes": -0.356}, "HSE06": {"electrons": 0.042, "holes": -0.46}, "dielectric-dependent hybrid": {"electrons": -0.203, "holes": -0.967}, "that hybrid with spin–orbit coupling": {"electrons": -0.211, "holes": -0.973}}, "calculated_alignment": "straddling (type I)", "layers": [{"material": "SrSnO₃", "is_an_ordered_model_of_an_alloy": false, "strains_along_the_cell_vectors_in_the_plane_percent": [-0.14, -0.14], "principal_strains_in_the_plane_percent": [-0.14, -0.14], "strain_along_the_growth_percent": 0.05, "mean_bonds_A": {"Sn–O": 2.059}, "mean_B_O_B_angles_degrees": {"in the plane": 158.1, "across the plane": 158.3}, "electronic_permittivity_r2scan": 3.98, "share_of_exact_exchange": 0.251, "orbitals_of_the_edges_r2scan": {"valence": {"O 2p": 0.992, "Sr 4p": 0.006}, "conduction": {"O 2s": 0.237, "O 2p": 0.207, "Sn 5s": 0.456, "Sr 4s": 0.007, "Sr 5s": 0.092}}, "gap_eV": {"r²SCAN": 2.65, "HSE06": 3.564, "dielectric-dependent hybrid": 4.298, "that hybrid with spin–orbit coupling": 4.303}, "structure_before_relaxing_A": {"symbols": ["O", "O", "O", "O", "O", "O", "O", "O", "O", "O", "O", "O", "Sn", "Sn", "Sn", "Sn", "Sr", "Sr", "Sr", "Sr"], "cell": [[5.715, 0.0, 0.0], [0.0, 5.715, 0.0], [0.0, 0.0, 8.100796]], "positions": [[1.285875, 1.571625, -0.202509], [4.143375, 1.285875, 0.202509], [1.571625, 4.429125, -0.202509], [4.429125, 4.143375, 0.202509], [0.285766, 0.0, 2.025199], [2.571734, 2.8575, 2.025199], [1.285875, 1.571625, 4.252907], [4.143375, 1.285875, 3.84789], [1.571625, 4.429125, 4.252907], [4.429125, 4.143375, 3.84789], [-0.285766, 0.0, 6.075597], [3.143266, 2.8575, 6.075597], [0.0, 0.0, 0.0], [2.8575, 2.8575, 0.0], [0.0, 0.0, 4.050398], [2.8575, 2.8575, 4.050398], [2.8575, 0.0, 2.025199], [0.0, 2.8575, 2.025199], [2.8575, 0.0, 6.075597], [0.0, 2.8575, 6.075597]]}, "structure_after_relaxing_A": {"symbols": ["O", "O", "O", "O", "O", "O", "O", "O", "O", "O", "O", "O", "Sn", "Sn", "Sn", "Sn", "Sr", "Sr", "Sr", "Sr"], "cell": [[5.715, 0.0, 0.0], [0.0, 5.715, 0.0], [0.0, 0.0, 8.098218]], "positions": [[1.238608, 1.617121, 7.813756], [4.096108, 1.240379, 0.284462], [1.618892, 4.474621, 7.813756], [4.476392, 4.097879, 0.284462], [0.380727, 0.074999, 2.024554], [2.476773, 2.932499, 2.024554], [1.238608, 1.617121, 4.333571], [4.096108, 1.240379, 3.764647], [1.618892, 4.474621, 4.333571], [4.476392, 4.097879, 3.764647], [5.334273, -0.074999, 6.073663], [3.238227, 2.782501, 6.073663], [0.0, -0.0, -0.0], [2.8575, 2.8575, -0.0], [0.0, 0.0, 4.049109], [2.8575, 2.8575, 4.049109], [2.888493, -0.151714, 2.024554], [-0.030993, 2.705786, 2.024554], [2.826507, 0.151714, 6.073663], [0.030993, 3.009214, 6.073663]]}}, {"material": "BaTiO₃", "is_an_ordered_model_of_an_alloy": false, "strains_along_the_cell_vectors_in_the_plane_percent": [1.17, 1.17], "principal_strains_in_the_plane_percent": [1.17, 1.17], "strain_along_the_growth_percent": -0.82, "mean_bonds_A": {"Ti–O": 2.007}, "mean_B_O_B_angles_degrees": {"in the plane": 180.0, "across the plane": 180.0}, "electronic_permittivity_r2scan": 6.07, "share_of_exact_exchange": 0.165, "orbitals_of_the_edges_r2scan": {"valence": {"O 2p": 0.999}, "conduction": {"Ti 3d": 1.0}}, "gap_eV": {"r²SCAN": 2.095, "HSE06": 3.146, "dielectric-dependent hybrid": 3.128, "that hybrid with spin–orbit coupling": 3.119}, "structure_before_relaxing_A": {"symbols": ["O", "O", "O", "O", "O", "O", "O", "O", "O", "O", "O", "O", "Ti", "Ti", "Ti", "Ti", "Ba", "Ba", "Ba", "Ba"], "cell": [[5.715, 0.0, 0.0], [0.0, 5.715, 0.0], [0.0, 0.0, 7.932522]], "positions": [[1.285875, 1.571625, -0.198335], [4.143375, 1.285875, 0.198335], [1.571625, 4.429125, -0.198335], [4.429125, 4.143375, 0.198335], [0.285718, 0.0, 1.98313], [2.571782, 2.8575, 1.98313], [1.285875, 1.571625, 4.164596], [4.143375, 1.285875, 3.767926], [1.571625, 4.429125, 4.164596], [4.429125, 4.143375, 3.767926], [-0.285718, 0.0, 5.949391], [3.143218, 2.8575, 5.949391], [0.0, 0.0, 0.0], [2.8575, 2.8575, 0.0], [0.0, 0.0, 3.966261], [2.8575, 2.8575, 3.966261], [2.8575, 0.0, 1.98313], [0.0, 2.8575, 1.98313], [2.8575, 0.0, 5.949391], [0.0, 2.8575, 5.949391]]}, "structure_after_relaxing_A": {"symbols": ["O", "O", "O", "O", "O", "O", "O", "O", "O", "O", "O", "O", "Ti", "Ti", "Ti", "Ti", "Ba", "Ba", "Ba", "Ba"], "cell": [[5.715, 0.0, 0.0], [0.0, 5.715, 0.0], [0.0, 0.0, 7.92261]], "positions": [[1.428713, 1.42877, 7.922513], [4.286213, 1.42873, 9.7e-05], [1.428787, 4.28627, 7.922513], [4.286287, 4.28623, 9.7e-05], [0.000149, -1.4e-05, 1.980653], [2.857351, 2.857486, 1.980653], [1.428713, 1.42877, 3.961403], [4.286213, 1.42873, 3.961208], [1.428787, 4.28627, 3.961403], [4.286287, 4.28623, 3.961208], [5.714851, 1.4e-05, 5.941958], [2.857649, 2.857514, 5.941958], [-0.0, 0.0, 0.0], [2.8575, 2.8575, 0.0], [-0.0, 0.0, 3.961305], [2.8575, 2.8575, 3.961305], [2.857497, -9e-06, 1.980653], [3e-06, 2.857491, 1.980653], [2.857503, 9e-06, 5.941958], [-3e-06, 2.857509, 5.941958]]}}], "superlattice": {"thicknesses_A": {"BaTiO₃": 21.8, "SrSnO₃": 26.3}, "atoms_held": [1, 3, 6, 8, 11, 14, 17, 20, 23, 26, 29, 31, 34, 36, 39, 42, 45, 48, 51, 53, 56, 59, 63, 66, 70, 73, 76, 79, 82, 85, 89, 92, 95, 98, 102, 105, 108, 111, 115, 118], "structure_before_relaxing_A": {"symbols": ["O", "O", "O", "O", "O", "O", "O", "O", "O", "O", "O", "O", "O", "O", "O", "O", "O", "O", "O", "O", "O", "O", "O", "O", "O", "O", "O", "O", "O", "O", "O", "O", "O", "Ti", "Ti", "Ti", "Ti", "Ti", "Ti", "Ti", "Ti", "Ti", "Ti", "Ti", "Ba", "Ba", "Ba", "Ba", "Ba", "Ba", "Ba", "Ba", "Ba", "Ba", "Ba", "O", "O", "O", "O", "O", "O", "O", "O", "O", "O", "O", "O", "O", "O", "O", "O", "O", "O", "O", "O", "O", "O", "O", "O", "O", "O", "O", "O", "O", "O", "O", "O", "O", "O", "O", "O", "O", "O", "O", "Sn", "Sn", "Sn", "Sn", "Sn", "Sn", "Sn", "Sn", "Sn", "Sn", "Sn", "Sn", "Sn", "Sr", "Sr", "Sr", "Sr", "Sr", "Sr", "Sr", "Sr", "Sr", "Sr", "Sr", "Sr", "Sr"], "cell": [[5.715, 0.0, 0.0], [0.0, 5.715, 0.0], [0.0, 0.0, 48.106386]], "positions": [[1.428713, 1.42877, 48.106289], [1.428713, 1.42877, 7.922513], [1.428713, 1.42877, 15.845123], [4.286213, 1.42873, 7.922707], [4.286213, 1.42873, 15.845317], [1.428787, 4.28627, 48.106289], [1.428787, 4.28627, 7.922513], [1.428787, 4.28627, 15.845123], [4.286287, 4.28623, 7.922707], [4.286287, 4.28623, 15.845317], [0.000149, 5.714986, 1.980653], [0.000149, 5.714986, 9.903263], [0.000149, 5.714986, 17.825873], [2.857351, 2.857486, 1.980653], [2.857351, 2.857486, 9.903263], [2.857351, 2.857486, 17.825873], [1.428713, 1.42877, 3.961403], [1.428713, 1.42877, 11.884013], [1.428713, 1.42877, 19.806623], [4.286213, 1.42873, 3.961208], [4.286213, 1.42873, 11.883818], [4.286213, 1.42873, 19.806428], [1.428787, 4.28627, 3.961403], [1.428787, 4.28627, 11.884013], [1.428787, 4.28627, 19.806623], [4.286287, 4.28623, 3.961208], [4.286287, 4.28623, 11.883818], [4.286287, 4.28623, 19.806428], [5.714851, 1.4e-05, 5.941958], [5.714851, 1.4e-05, 13.864568], [2.857649, 2.857514, 5.941958], [2.857649, 2.857514, 13.864568], [2.857649, 2.857514, 21.787178], [-0.0, -0.0, -0.0], [-0.0, -0.0, 7.92261], [-0.0, -0.0, 15.84522], [2.8575, 2.8575, 7.92261], [2.8575, 2.8575, 15.84522], [-0.0, -0.0, 3.961305], [-0.0, -0.0, 11.883915], [-0.0, -0.0, 19.806525], [2.8575, 2.8575, 3.961305], [2.8575, 2.8575, 11.883915], [2.8575, 2.8575, 19.806525], [2.857497, 5.714991, 1.980653], [2.857497, 5.714991, 9.903263], [2.857497, 5.714991, 17.825873], [3e-06, 2.857491, 1.980653], [3e-06, 2.857491, 9.903263], [3e-06, 2.857491, 17.825873], [2.857503, 9e-06, 5.941958], [2.857503, 9e-06, 13.864568], [5.714997, 2.857509, 5.941958], [5.714997, 2.857509, 13.864568], [5.714997, 2.857509, 21.787178], [1.238608, 1.617121, 23.52727], [1.238608, 1.617121, 31.625488], [1.238608, 1.617121, 39.723706], [4.096108, 1.240379, 24.096194], [4.096108, 1.240379, 32.194412], [4.096108, 1.240379, 40.29263], [4.096108, 1.240379, 0.284462], [1.618892, 4.474621, 23.52727], [1.618892, 4.474621, 31.625488], [1.618892, 4.474621, 39.723706], [4.476392, 4.097879, 24.096194], [4.476392, 4.097879, 32.194412], [4.476392, 4.097879, 40.29263], [4.476392, 4.097879, 0.284462], [0.380727, 0.074999, 25.836286], [0.380727, 0.074999, 33.934504], [0.380727, 0.074999, 42.032722], [2.476773, 2.932499, 25.836286], [2.476773, 2.932499, 33.934504], [2.476773, 2.932499, 42.032722], [1.238608, 1.617121, 28.145303], [1.238608, 1.617121, 36.243521], [1.238608, 1.617121, 44.341739], [4.096108, 1.240379, 27.576379], [4.096108, 1.240379, 35.674597], [4.096108, 1.240379, 43.772815], [1.618892, 4.474621, 28.145303], [1.618892, 4.474621, 36.243521], [1.618892, 4.474621, 44.341739], [4.476392, 4.097879, 27.576379], [4.476392, 4.097879, 35.674597], [4.476392, 4.097879, 43.772815], [5.334273, 5.640001, 21.787177], [5.334273, 5.640001, 29.885395], [5.334273, 5.640001, 37.983613], [5.334273, 5.640001, 46.081831], [3.238227, 2.782501, 29.885395], [3.238227, 2.782501, 37.983613], [3.238227, 2.782501, 46.081831], [-0.0, -0.0, 23.811732], [-0.0, -0.0, 31.90995], [-0.0, -0.0, 40.008168], [2.8575, 2.8575, 23.811732], [2.8575, 2.8575, 31.90995], [2.8575, 2.8575, 40.008168], [2.8575, 2.8575, 0.0], [-0.0, -0.0, 27.860841], [-0.0, -0.0, 35.959059], [-0.0, -0.0, 44.057277], [2.8575, 2.8575, 27.860841], [2.8575, 2.8575, 35.959059], [2.8575, 2.8575, 44.057277], [2.888493, 5.563286, 25.836286], [2.888493, 5.563286, 33.934504], [2.888493, 5.563286, 42.032722], [5.684007, 2.705786, 25.836286], [5.684007, 2.705786, 33.934504], [5.684007, 2.705786, 42.032722], [2.826507, 0.151714, 21.787177], [2.826507, 0.151714, 29.885395], [2.826507, 0.151714, 37.983613], [2.826507, 0.151714, 46.081831], [0.030993, 3.009214, 29.885395], [0.030993, 3.009214, 37.983613], [0.030993, 3.009214, 46.081831]]}, "structure_after_relaxing_A": {"symbols": ["O", "O", "O", "O", "O", "O", "O", "O", "O", "O", "O", "O", "O", "O", "O", "O", "O", "O", "O", "O", "O", "O", "O", "O", "O", "O", "O", "O", "O", "O", "O", "O", "O", "Ti", "Ti", "Ti", "Ti", "Ti", "Ti", "Ti", "Ti", "Ti", "Ti", "Ti", "Ba", "Ba", "Ba", "Ba", "Ba", "Ba", "Ba", "Ba", "Ba", "Ba", "Ba", "O", "O", "O", "O", "O", "O", "O", "O", "O", "O", "O", "O", "O", "O", "O", "O", "O", "O", "O", "O", "O", "O", "O", "O", "O", "O", "O", "O", "O", "O", "O", "O", "O", "O", "O", "O", "O", "O", "O", "Sn", "Sn", "Sn", "Sn", "Sn", "Sn", "Sn", "Sn", "Sn", "Sn", "Sn", "Sn", "Sn", "Sr", "Sr", "Sr", "Sr", "Sr", "Sr", "Sr", "Sr", "Sr", "Sr", "Sr", "Sr", "Sr"], "cell": [[5.715, 0.0, 0.0], [0.0, 5.715, 0.0], [0.0, 0.0, 48.106386]], "positions": [[1.403684, 1.395895, 47.923178], [1.428713, 1.42877, 7.922513], [1.362442, 1.396038, 15.848011], [4.286213, 1.42873, 7.922707], [4.222698, 1.464526, 15.860889], [1.396971, 4.322699, 47.918842], [1.428787, 4.28627, 7.922513], [1.364339, 4.321049, 15.844254], [4.286287, 4.28623, 7.922707], [4.224164, 4.25337, 15.858509], [0.054536, 5.698451, 1.976208], [0.000149, 5.714986, 9.903263], [-0.0174, 5.709559, 17.838547], [2.801512, 2.832559, 2.00752], [2.857351, 2.857486, 9.903263], [2.79232, 2.862812, 17.826034], [1.397455, 1.373912, 3.978526], [1.428713, 1.42877, 11.884013], [1.386622, 1.375179, 19.862831], [4.321947, 1.367234, 3.943319], [4.286213, 1.42873, 11.883818], [4.232453, 1.466322, 19.763497], [1.460392, 4.230312, 3.981373], [1.428787, 4.28627, 11.884013], [1.375596, 4.333196, 19.8734], [4.249059, 4.224661, 3.947034], [4.286287, 4.28623, 11.883818], [4.202667, 4.274579, 19.788971], [5.708434, -0.017673, 5.957131], [5.714851, 1.4e-05, 13.864568], [2.863377, 2.839346, 5.945981], [2.857649, 2.857514, 13.864568], [2.941176, 2.801081, 21.753208], [-0.039282, 0.024446, -0.084411], [0.0, 0.0, 7.92261], [0.134651, -0.000473, 15.850923], [2.8575, 2.8575, 7.92261], [2.989074, 2.859208, 15.855592], [0.005915, 0.139733, 3.936077], [0.0, 0.0, 11.883915], [0.12465, 0.00761, 19.817799], [2.847592, 2.996653, 3.980179], [2.8575, 2.8575, 11.883915], [3.002325, 2.864286, 19.812245], [2.850422, 5.746094, 1.977755], [2.857497, 5.714991, 9.903263], [2.905067, 5.718201, 17.827506], [-0.002514, 2.899857, 1.978987], [3e-06, 2.857491, 9.903263], [0.05397, 2.860352, 17.830764], [2.859773, 0.028143, 5.959515], [2.857503, 9e-06, 13.864568], [5.711553, 2.883302, 5.95944], [5.714997, 2.857509, 13.864568], [5.7458, 2.879987, 21.759757], [1.254453, 1.598526, 23.720956], [1.238608, 1.617121, 31.625488], [1.235998, 1.617197, 39.728276], [4.107259, 1.230222, 23.992889], [4.096108, 1.240379, 32.194412], [4.092451, 1.234123, 40.290606], [4.342805, 1.412994, 0.022012], [1.672789, 4.510373, 23.590504], [1.618892, 4.474621, 31.625488], [1.62155, 4.474575, 39.725825], [4.483884, 4.086546, 24.026395], [4.476392, 4.097879, 32.194412], [4.479733, 4.091041, 40.289775], [4.311851, 4.341614, 0.016387], [0.32763, 0.021955, 25.851107], [0.380727, 0.074999, 33.934504], [0.36232, 0.063201, 42.02785], [2.529473, 2.94965, 25.849621], [2.476773, 2.932499, 33.934504], [2.495015, 2.926589, 42.024004], [1.229209, 1.624383, 28.118964], [1.238608, 1.617121, 36.243521], [1.195923, 1.647317, 44.291646], [4.086248, 1.230039, 27.581986], [4.096108, 1.240379, 35.674597], [4.068652, 1.197596, 43.823822], [1.62391, 4.478938, 28.148885], [1.618892, 4.474621, 36.243521], [1.655629, 4.501483, 44.301327], [4.49105, 4.07972, 27.61661], [4.476392, 4.097879, 35.674597], [4.503382, 4.06139, 43.833835], [5.514203, 5.720088, 21.7505], [5.336306, 5.648686, 29.891773], [5.334273, 5.640001, 37.983613], [5.483657, 5.689856, 46.102488], [3.233816, 2.772378, 29.891599], [3.238227, 2.782501, 37.983613], [3.143377, 2.803074, 46.053111], [0.024402, -0.020604, 23.819757], [0.0, 0.0, 31.90995], [-0.00231, -0.003148, 40.004952], [2.851108, 2.847819, 23.824359], [2.8575, 2.8575, 31.90995], [2.860026, 2.854833, 40.001905], [2.858189, 2.873665, -0.046992], [-0.007281, -0.005037, 27.871112], [0.0, 0.0, 35.959059], [0.012599, -0.013846, 44.053879], [2.863298, 2.860561, 27.871168], [2.8575, 2.8575, 35.959059], [2.843166, 2.841012, 44.040973], [2.870502, 5.587659, 25.811355], [2.888493, 5.563286, 33.934504], [2.884036, 5.557731, 42.036054], [5.699187, 2.711012, 25.852832], [5.684007, 2.705786, 33.934504], [5.68662, 2.699966, 42.038813], [2.90829, 0.046562, 21.711202], [2.827006, 0.151732, 29.885417], [2.826507, 0.151714, 37.983613], [2.860005, 0.063573, 46.12045], [0.030544, 3.006904, 29.884298], [0.030993, 3.009214, 37.983613], [-0.003734, 2.927572, 46.121146]]}}, "run_times": ["r²SCAN relaxation of a strained layer in the DFT code, 4 runs (20 atoms): 31 to 61 s each on 16 vCPUs (Intel Xeon).", "r²SCAN bands and permittivity of a strained layer in the DFT code, 2 runs (20 atoms): 90 to 107 s each on 16 vCPUs (Intel Xeon).", "r²SCAN, HSE06, dielectric-dependent hybrid and spin–orbit levels of a strained layer in the DFT code, 2 runs (20 atoms): 183 to 235 s each on 16 vCPUs (Intel Xeon).", "r²SCAN relaxation of the superlattice (120 atoms): 308 s on 16 vCPUs (Intel Xeon)."]}